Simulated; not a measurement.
{"molecule": "Y(iPr)Cl2", "what": "How dichloro(isopropyl)yttrium ionises, takes up an electron and breaks into ions, in the gas", "formula": "C3H7Cl2Y", "ligands": {"iPr": "isopropyl"}, "about": "Each species is calculated as one molecule in vacuum, in its lowest form found. Molecules are chosen to fill series, and some have never been made.", "note": "Y(iPr)Cl2 has 2 further Y–C contacts at a bonding distance (2.76, 2.78 Å) and 2 further Y–H contacts at a bonding distance (2.44, 2.47 Å).", "series": ["The ions of M(iPr)Cl2, in the gas", "The ions of YCl2X, in the gas", "Ions by the loss of iPr from M(iPr)Cl2, in the gas", "Ions by the loss of X from YCl2X, in the gas", "Ions by the loss of Cl from M(iPr)Cl2, in the gas", "Ions by the loss of Cl from YCl2X, in the gas"], "method": {"program": "PySCF 2.15.1, with density fitting. Our own code converges most of its orbitals, by direct minimisation, moves the atoms, and does some of its sums in a faster order.", "structures": "Relaxed in ωB97X-D3(BJ) and def2-TZVP (def2-SVP on C and H past 12 atoms), with core potentials beyond Kr, and with diffuse s and p functions for an anion. Differences of its forces gave the harmonic vibrations. Hirshfeld's charges and spins rest on spherical, spin-restricted Hartree–Fock atoms in their ground configurations, with fractional fillings.", "search": "A neutral's shapes, conformers and spins were searched with the learned potential OrbMol-v2, and then with DFT. Each ion was relaxed in its likely spins, first in def2-SVP, from the neutral's structure, from forms that the potential proposed and, with up to 8 atoms, from stretched and bent ones. It's the lowest form that any start reached, even if its bonds changed. Other isomers weren't searched for, and may lie lower. For Y(iPr)Cl2⁻, a low form with other bonds that the search had passed over was then tried in ωB97M-V. Whatever its spin, such a further form is given only if, with the shared terms, it's over 0.05 eV below the first in ωB97M-V, and below it in another functional too.", "energies": "Differences of single points on those structures, with all electrons and scalar relativity (X2C), in x2c-TZVPPall with diffuse s, p and d functions (on H, x2c-TZVPall with a diffuse s). Each electronic state is the lowest found in ωB97X-D3(BJ), and the other methods start from it. Open shells are unrestricted, and so is a singlet where that was found to lower it. The main method is ωB97M-V, whose VV10 term is added after convergence, and B2GP-PLYP is a double hybrid. Each species has the spin that is lowest in ωB97M-V, unless all three other functionals put another lower. PBE0, and r²SCAN more so, tend to spread a hole or an extra electron too widely, which makes such ions too stable. An anion counts only if it holds its electron, in ωB97M-V and at its own structure, since the energy of one that doesn't depends on the basis.", "CCSD(T)": "On BHandHLYP's determinant of the same state, in x2c-QZVPPall with diffuse s to f functions (on H, x2c-TZVPPall with diffuse s and p). The empty orbitals are cut to the natural ones with fillings over about 10⁻⁴, and MP2 adds the rest. The valence is correlated, with the outer core of groups 1 to 12 and the filled d shell of groups 13 and 14. It isn't extrapolated to a complete basis.", "shared_terms": "Every method's value includes the same spin–orbit shift, from two-component X2C with Boettger's screening, in a split-valence basis, with 30% exact and 70% non-collinear Slater exchange, whose spin part is scaled where a transition metal's spin would otherwise change. In tests that scaling itself lowered a state by up to 0.14 eV (2% of an ionisation energy), and which states had it isn't recorded. The shift can also miss much of a degenerate level's lowering, which matters most in small radicals of heavy metals. Adiabatic values and thresholds are for 0 K, with the same unscaled zero-point energies. Vertical ones have none. An affinity is positive where the anion lies below the neutral.", "neutrals_whose_search_was_refined_in_PBE0-D3(BJ)_in_dft": ["Y(iPr)Cl2", "YCl2", "iPr"]}, "checks_against_measurements": ["On 24 measured vertical ionisation energies of transition metals' compounds (d⁰ and d¹⁰ halides and oxides, metallocenes and two carbonyls), ωB97M-V is off by a mean of 0.22 eV (2.3%), which passes the limit of 5% that was set beforehand, as do its trends. It had no case like this one, so this counts as unchecked.", "On 23 measured adiabatic ionisation energies of transition metals' compounds (small oxides, carbonyls, Cp compounds and three monofluorides), ωB97M-V is off by a mean of 0.22 eV (2.9%), which passes the limit of 5% that was set beforehand, as do its trends. It had no case like this one, so this counts as unchecked.", "On 36 measured adiabatic electron affinities of transition metals' compounds (mostly oxides and carbonyls, with only two halides), ωB97M-V is off by a mean of 0.20 eV (9.8%), which passes the limit of 12% that was set beforehand, as do its trends. It had no case like this one, so this counts as unchecked.", "On 14 measured vertical detachment energies (two thirds of them of metal halides' closed-shell anions), ωB97M-V is off by a mean of 0.13 eV (2.7%), but that is too few to judge. It gave no value for 1 more. Its mean signed error is -2.0%, and its largest is 0.22 eV. Its differences between related molecules are 17% off, and 5 of the 5 that are clearly not zero have the right sign. The other methods' mean errors are PBE0-D3(BJ) 11.1% on 14, r²SCAN-D4 15.0% on 14, B2GP-PLYP-D3(BJ) 5.4% on 14, CCSD(T) 1.2% on 14.", "On 16 measured thresholds of dissociative ionisation (of halomethanes, three hydrides and three carbonyls), ωB97M-V is off by a mean of 0.25 eV (2.1%), which passes the limit of 3% that was set beforehand, as do its trends. It had no case like this one, so this counts as unchecked.", "Vertical affinities and the other thresholds have no check of their own."], "check_of_the_search": "120 of these molecules, of up to 25 atoms, were drawn at random and calculated again from other starts, with twice the search. Of 63 main-group ones, 59 kept their ionisation energies and adiabatic affinity within 0.05 eV (about 0.5% of an ionisation energy), and in 1 a value changed by over 0.2 eV or only one search found the ion. Of 57 with a transition metal, 54 kept their ionisation energies and adiabatic affinity within 0.05 eV (about 0.5% of an ionisation energy), and in none a value changed by over 0.2 eV or only one search found the ion.", "check_in_a_second_code": "Psi4 1.11 repeated ωB97M-V's single points for 56 small molecules drawn at random, from its own first guess and with no search for the electronic state. Of 99 adiabatic ionisation energies and affinities, 88 agree within 0.02 eV (about 0.2% of an ionisation energy, or 1% of an affinity), and 9 differ by over 0.1 eV. In 8 of those Psi4's total energies are the higher, as they would be if it stopped in a higher state. The median difference is 0.3 meV. ", "ionisation": {"vertical_ionisation_energy": {"eV": {"ωB97M-V": 8.49, "PBE0-D3(BJ)": 8.34, "r²SCAN-D4": 8.21, "B2GP-PLYP-D3(BJ)": 8.42, "CCSD(T)": 8.5}, "agreement": "They agree on its sign, and span 0.29 eV (3% of ωB97M-V's).", "of_which_eV": {"spin–orbit": 0.0}}, "adiabatic_ionisation_energy": {"eV": {"ωB97M-V": 7.62, "PBE0-D3(BJ)": 7.47, "r²SCAN-D4": 7.37, "B2GP-PLYP-D3(BJ)": 7.58, "CCSD(T)": 7.68}, "agreement": "They agree on its sign, and span 0.31 eV (4% of ωB97M-V's).", "of_which_eV": {"zero-point": -0.02, "spin–orbit": 0.0}}, "the_ion's_relaxation_from_the_neutral's_structure_in_ωB97M-V_eV": -0.85, "the_orbital_that_is_emptied_in_ωB97M-V": {"percent_on": {"C 2p": 64, "H 1s": 13, "Y 4d": 11, "beyond the free atoms' filled and partly filled shells": 5}, "rms_radius_Å": 1.6, "without_that_electron_it_is_a": "doublet"}}, "attachment": {"vertical_electron_affinity": {"eV": {"ωB97M-V": 0.75, "PBE0-D3(BJ)": 0.9, "r²SCAN-D4": 0.94, "B2GP-PLYP-D3(BJ)": 0.84, "CCSD(T)": 0.87}, "agreement": "They agree on its sign, and span 0.19 eV (25% of ωB97M-V's).", "of_which_eV": {"spin–orbit": 0.0}}, "adiabatic_electron_affinity": {"eV": {"ωB97M-V": 0.94, "PBE0-D3(BJ)": 1.08, "r²SCAN-D4": 1.12, "B2GP-PLYP-D3(BJ)": 1.05, "CCSD(T)": 1.11}, "agreement": "They agree on its sign, and span 0.18 eV (19% of ωB97M-V's).", "of_which_eV": {"zero-point": 0.03, "spin–orbit": 0.0}}, "anion's_vertical_detachment_energy": {"eV": {"ωB97M-V": 1.09, "PBE0-D3(BJ)": 1.23, "r²SCAN-D4": 1.23, "B2GP-PLYP-D3(BJ)": 1.18, "CCSD(T)": 1.26}, "agreement": "They agree on its sign, and span 0.17 eV (16% of ωB97M-V's).", "of_which_eV": {"spin–orbit": 0.0}}, "the_ion's_relaxation_from_the_neutral's_structure_in_ωB97M-V_eV": -0.17, "the_extra_electron's_orbital_in_the_relaxed_anion_in_ωB97M-V": {"percent_on": {"Y 5s": 40, "Y 4d": 30, "beyond the free atoms' filled and partly filled shells": 24}, "rms_radius_Å": 2.3, "without_that_electron_it_is_a": "singlet"}}, "breaking": {"a_threshold_is": "The least energy that an electron has to bring, for two parts at rest in their lowest forms. An ion can appear later than that, since no barrier or rate of breaking is calculated, and attachment happens only at the molecule's resonances, which aren't calculated either. A negative threshold means that the step gives out energy. To break a bond into neutrals or an ion pair, an electron usually has to excite the molecule first, which can take several eV more than the energy given. Only the breaks that are listed were calculated, and another, such as one within a ligand or the loss of H2 or HX, may need less.", "breaks": [{"parts": [{"species": "YCl2", "name": "yttrium dichloride", "spins": {"YCl2": "doublet", "YCl2⁺": "singlet", "YCl2⁻": "singlet"}, "in_ωB97M-V_eV": {"adiabatic ionisation energy": 6.56, "adiabatic electron affinity": 1.59}}, {"species": "iPr", "name": "isopropyl radical", "spins": {"iPr": "doublet", "iPr⁺": "singlet", "iPr⁻": "singlet"}, "in_ωB97M-V_eV": {"adiabatic ionisation energy": 7.24, "adiabatic electron affinity": -0.29}}], "thresholds": [{"bond dissociation energy at 0 K": "Y(iPr)Cl2 → YCl2 + iPr", "eV": {"ωB97M-V": 2.66, "PBE0-D3(BJ)": 2.5, "r²SCAN-D4": 2.44, "B2GP-PLYP-D3(BJ)": 2.54, "CCSD(T)": 2.66}, "agreement": "They agree on its sign, and span 0.22 eV (8% of ωB97M-V's).", "of_which_eV": {"zero-point": -0.09, "spin–orbit": 0.0}}, {"dissociative ionisation": "e⁻ + Y(iPr)Cl2 → YCl2⁺ + iPr + 2 e⁻", "eV": {"ωB97M-V": 9.22, "PBE0-D3(BJ)": 9.07, "r²SCAN-D4": 8.96, "B2GP-PLYP-D3(BJ)": 9.17, "CCSD(T)": 9.3}, "agreement": "They agree on its sign, and span 0.34 eV (4% of ωB97M-V's).", "of_which_eV": {"zero-point": -0.08, "spin–orbit": 0.0}, "dissociation_energy_of_Y(iPr)Cl2⁺_into_these_in_ωB97M-V_eV": 1.59}, {"dissociative ionisation": "e⁻ + Y(iPr)Cl2 → YCl2 + iPr⁺ + 2 e⁻", "eV": {"ωB97M-V": 9.9, "PBE0-D3(BJ)": 9.87, "r²SCAN-D4": 9.87, "B2GP-PLYP-D3(BJ)": 9.88, "CCSD(T)": 10.07}, "agreement": "They agree on its sign, and span 0.20 eV (2% of ωB97M-V's).", "of_which_eV": {"zero-point": -0.08, "spin–orbit": 0.0}, "dissociation_energy_of_Y(iPr)Cl2⁺_into_these_in_ωB97M-V_eV": 2.28}, {"dissociative attachment": "e⁻ + Y(iPr)Cl2 → YCl2⁻ + iPr", "eV": {"ωB97M-V": 1.07, "PBE0-D3(BJ)": 1.14, "r²SCAN-D4": 1.25, "B2GP-PLYP-D3(BJ)": 1.02, "CCSD(T)": 1.02}, "agreement": "They agree on its sign, and span 0.23 eV (21% of ωB97M-V's).", "of_which_eV": {"zero-point": -0.1, "spin–orbit": 0.0}, "dissociation_energy_of_Y(iPr)Cl2⁻_into_these_in_ωB97M-V_eV": 2.01}, {"dissociative attachment": "e⁻ + Y(iPr)Cl2 → YCl2 + iPr⁻", "eV": {"ωB97M-V": 2.95, "PBE0-D3(BJ)": 2.9, "r²SCAN-D4": 2.87, "B2GP-PLYP-D3(BJ)": 2.89, "CCSD(T)": 2.89}, "agreement": "They agree on its sign, and span 0.08 eV (3% of ωB97M-V's).", "of_which_eV": {"zero-point": -0.14, "spin–orbit": 0.0}, "dissociation_energy_of_Y(iPr)Cl2⁻_into_these_in_ωB97M-V_eV": 3.89}, {"ion pair": "e⁻ + Y(iPr)Cl2 → YCl2⁻ + iPr⁺ + e⁻", "eV": {"ωB97M-V": 8.31, "PBE0-D3(BJ)": 8.51, "r²SCAN-D4": 8.68, "B2GP-PLYP-D3(BJ)": 8.36, "CCSD(T)": 8.43}, "agreement": "They agree on its sign, and span 0.37 eV (4% of ωB97M-V's).", "of_which_eV": {"zero-point": -0.09, "spin–orbit": 0.0}}]}, {"parts": [{"species": "Y(iPr)Cl", "name": "chloro(isopropyl)yttrium", "spins": {"Y(iPr)Cl": "doublet", "Y(iPr)Cl⁺": "singlet", "Y(iPr)Cl⁻": "singlet"}, "in_ωB97M-V_eV": {"adiabatic ionisation energy": 5.54, "adiabatic electron affinity, to Y(iPr)Cl⁻ (rearranged)": 1.01}, "notes": ["Y(iPr)Cl has 2 further Y–C contacts at a bonding distance (2.78 Å) and 2 further Y–H contacts at a bonding distance (2.45 Å).", "Y(iPr)Cl⁻ has 2 stretched or broken Y–H bonds (3.45, 3.46 Å).", "In the search's def2-SVP, the lowest form with the neutral's bonds is a triplet 0.7 eV higher, which may not be a minimum."]}, {"species": "Cl", "name": "chlorine atom", "spins": {"Cl": "doublet", "Cl⁺": "triplet", "Cl⁻": "singlet"}, "in_ωB97M-V_eV": {"adiabatic ionisation energy": 12.99, "adiabatic electron affinity": 3.59}}], "thresholds": [{"bond dissociation energy at 0 K": "Y(iPr)Cl2 → Y(iPr)Cl + Cl", "eV": {"ωB97M-V": 5.45, "PBE0-D3(BJ)": 5.3, "r²SCAN-D4": 5.37, "B2GP-PLYP-D3(BJ)": 5.38, "CCSD(T)": 5.39}, "agreement": "They agree on its sign, and span 0.15 eV (3% of ωB97M-V's).", "of_which_eV": {"zero-point": -0.04, "spin–orbit": -0.04}}, {"dissociative ionisation": "e⁻ + Y(iPr)Cl2 → Y(iPr)Cl⁺ + Cl + 2 e⁻", "eV": {"ωB97M-V": 10.99, "PBE0-D3(BJ)": 10.88, "r²SCAN-D4": 10.94, "B2GP-PLYP-D3(BJ)": 10.99, "CCSD(T)": 11.04}, "agreement": "They agree on its sign, and span 0.16 eV (1% of ωB97M-V's).", "of_which_eV": {"zero-point": -0.04, "spin–orbit": -0.04}, "dissociation_energy_of_Y(iPr)Cl2⁺_into_these_in_ωB97M-V_eV": 3.37}, {"dissociative ionisation": "e⁻ + Y(iPr)Cl2 → Y(iPr)Cl + Cl⁺ + 2 e⁻", "eV": {"ωB97M-V": 18.44, "PBE0-D3(BJ)": 18.27, "r²SCAN-D4": 18.4, "B2GP-PLYP-D3(BJ)": 18.27, "CCSD(T)": 18.29}, "agreement": "They agree on its sign, and span 0.17 eV (1% of ωB97M-V's).", "of_which_eV": {"zero-point": -0.04, "spin–orbit": -0.01}, "dissociation_energy_of_Y(iPr)Cl2⁺_into_these_in_ωB97M-V_eV": 10.81}, {"dissociative attachment": "e⁻ + Y(iPr)Cl2 → Y(iPr)Cl⁻ (rearranged) + Cl", "eV": {"ωB97M-V": 4.44, "PBE0-D3(BJ)": 4.42, "r²SCAN-D4": 4.62, "B2GP-PLYP-D3(BJ)": 4.35, "CCSD(T)": 4.18}, "agreement": "They agree on its sign, and span 0.44 eV (10% of ωB97M-V's).", "of_which_eV": {"zero-point": -0.05, "spin–orbit": -0.04}, "dissociation_energy_of_Y(iPr)Cl2⁻_into_these_in_ωB97M-V_eV": 5.38}, {"dissociative attachment": "e⁻ + Y(iPr)Cl2 → Y(iPr)Cl + Cl⁻", "eV": {"ωB97M-V": 1.86, "PBE0-D3(BJ)": 1.78, "r²SCAN-D4": 1.8, "B2GP-PLYP-D3(BJ)": 1.87, "CCSD(T)": 1.86}, "agreement": "They agree on its sign, and span 0.09 eV (5% of ωB97M-V's).", "of_which_eV": {"zero-point": -0.04, "spin–orbit": 0.0}, "dissociation_energy_of_Y(iPr)Cl2⁻_into_these_in_ωB97M-V_eV": 2.81}, {"ion pair": "e⁻ + Y(iPr)Cl2 → Y(iPr)Cl⁺ + Cl⁻ + e⁻", "eV": {"ωB97M-V": 7.4, "PBE0-D3(BJ)": 7.36, "r²SCAN-D4": 7.37, "B2GP-PLYP-D3(BJ)": 7.48, "CCSD(T)": 7.52}, "agreement": "They agree on its sign, and span 0.16 eV (2% of ωB97M-V's).", "of_which_eV": {"zero-point": -0.04, "spin–orbit": 0.0}}]}], "notes": ["In ωB97M-V the lowest dissociative ionisation here is e⁻ + Y(iPr)Cl2 → YCl2⁺ + iPr + 2 e⁻, at 9.22 eV. It's the lowest in the other methods too.", "In ωB97M-V the lowest dissociative attachment here is e⁻ + Y(iPr)Cl2 → YCl2⁻ + iPr, at 1.07 eV. It's the lowest in the other methods too."]}, "structures": [{"species": "Y(iPr)Cl2", "spin": "singlet", "in_ωB97X-D3(BJ)": {"parts": [{"part": "Y", "count": 1, "Hirshfeld_charge_e": 0.74}, {"part": "iPr", "count": 1, "distances_Å": {"Y–C": 2.263}, "Hirshfeld_charge_e": -0.09}, {"part": "Cl", "count": 2, "distances_Å": {"Y–Cl": 2.462}, "Hirshfeld_charge_e": -0.33}], "angles_degrees": {"C–Y–Cl": [116, 117], "Cl–Y–Cl": [121]}, "zero_point_energy_eV": 2.55, "atoms_Å": "Y 0.000 0.000 0.000; C -1.572 -1.566 -1.677; C -0.238 -1.983 -1.064; C -0.466 -2.705 0.260; H -2.332 -2.369 -1.699; H -2.087 -0.753 -1.089; H -1.462 -1.155 -2.692; H 0.396 -2.550 -1.756; H -0.848 -2.020 1.074; H -1.249 -3.486 0.224; H 0.455 -3.145 0.670; Cl 1.597 0.027 1.873; Cl -0.488 2.034 -1.303"}}, {"species": "Y(iPr)Cl2⁺", "spin": "doublet", "⟨S²⟩_in_ωB97M-V": 0.75, "starts_relaxed": {"by the learned potential": 22, "by DFT": 2}, "in_ωB97X-D3(BJ)": {"parts": [{"part": "Y", "count": 1, "Hirshfeld_charge_e": 0.91, "Hirshfeld_spin": 0.12}, {"part": "iPr", "count": 1, "distances_Å": {"Y–C": 2.534}, "Hirshfeld_charge_e": 0.52, "Hirshfeld_spin": 0.86}, {"part": "Cl", "count": 2, "distances_Å": {"Y–Cl": 2.384}, "Hirshfeld_charge_e": -0.21, "Hirshfeld_spin": 0.01}], "angles_degrees": {"C–Y–Cl": [112, 117], "Cl–Y–Cl": [121]}, "zero_point_energy_eV": 2.525, "atoms_Å": "Y 0.000 0.000 0.000; C -2.011 -1.298 -1.159; C -0.800 -2.178 -1.018; C -0.498 -2.877 0.271; H -2.885 -1.899 -1.478; H -2.352 -0.842 -0.202; H -1.899 -0.525 -1.943; H -0.336 -2.546 -1.941; H -0.675 -2.263 1.181; H -1.200 -3.727 0.402; H 0.515 -3.309 0.298; Cl -0.979 0.648 2.075; Cl 0.530 1.606 -1.671"}}, {"species": "Y(iPr)Cl2⁻", "spin": "doublet", "⟨S²⟩_in_ωB97M-V": 0.75, "starts_relaxed": {"by the learned potential": 22, "by DFT": 3}, "in_ωB97X-D3(BJ)": {"parts": [{"part": "Y", "count": 1, "Hirshfeld_charge_e": 0.17, "Hirshfeld_spin": 0.85}, {"part": "iPr", "count": 1, "distances_Å": {"Y–C": 2.325}, "Hirshfeld_charge_e": -0.37, "Hirshfeld_spin": 0.12}, {"part": "Cl", "count": 2, "distances_Å": {"Y–Cl": 2.521}, "Hirshfeld_charge_e": -0.4, "Hirshfeld_spin": 0.02}], "angles_degrees": {"C–Y–Cl": [107], "Cl–Y–Cl": [116]}, "zero_point_energy_eV": 2.522, "atoms_Å": "Y 0.000 0.000 0.000; C -1.561 -1.815 -1.621; C -0.080 -1.942 -1.276; C 0.145 -2.890 -0.101; H -2.101 -2.785 -1.683; H -2.132 -1.245 -0.844; H -1.716 -1.272 -2.568; H 0.529 -2.213 -2.152; H -0.206 -2.456 0.870; H -0.410 -3.850 -0.175; H 1.214 -3.120 0.041; Cl 2.289 0.091 1.054; Cl -0.577 1.914 -1.538"}}], "run_times": ["ωB97X-D3(BJ) relaxations of a neutral species, with its vibrations, and its single points in four functionals and with spin–orbit coupling, and its ions at that structure, its Hartree–Fock orbitals and its dipole in small fields, in PySCF, 2 runs (12 to 13 atoms): 518 to 1,304 s each on 8 vCPUs (AMD EPYC, Intel Xeon).", "CCSD(T) in a quadruple-zeta basis, in PySCF, 12 runs (12 to 13 atoms): 220 to 6,876 s each on 16 vCPUs (AMD EPYC, Intel Xeon).", "search over the ions' shapes, conformers and spins, with the learned potential OrbMol-v2, 4 runs (3 to 13 atoms): 22 to 55 s each on 4 vCPUs (AMD EPYC).", "ωB97X-D3(BJ) relaxations of a cation, with its vibrations, and its single points in four functionals and with spin–orbit coupling, in PySCF, 2 runs (12 to 13 atoms): 543 to 770 s each on 8 vCPUs (Intel Xeon).", "ωB97X-D3(BJ) relaxations of an anion, with its vibrations, and its single points in four functionals and with spin–orbit coupling, in PySCF, 2 runs (12 to 13 atoms): 943 to 1,204 s each on 8 vCPUs (AMD EPYC, Intel Xeon).", "ωB97X-D3(BJ) relaxations of an anion, with its vibrations, and its single points in four functionals and with spin–orbit coupling, in PySCF, 4 runs (1 to 13 atoms): 13 to 530 s each on 4 vCPUs (AMD EPYC).", "ωB97X-D3(BJ) relaxations of a neutral species, with its vibrations, and its single points in four functionals and with spin–orbit coupling, and its ions at that structure, its Hartree–Fock orbitals and its dipole in small fields, in PySCF, 3 runs (1 to 10 atoms): 20 to 279 s each on 4 vCPUs (AMD EPYC).", "CCSD(T) in a quadruple-zeta basis, in PySCF, 3 runs (3 atoms): 49 to 294 s each on 8 vCPUs (AMD EPYC).", "ωB97X-D3(BJ) relaxations of a cation, with its vibrations, and its single points in four functionals and with spin–orbit coupling, in PySCF, 3 runs (1 to 10 atoms): 14 to 163 s each on 4 vCPUs (AMD EPYC).", "CCSD(T) in a quadruple-zeta basis, in PySCF, 6 runs (1 to 10 atoms): 6 to 134 s each on 4 vCPUs (AMD EPYC).", "search over shapes, conformers and spins, with the learned potential OrbMol-v2 (12 atoms): 50 s on 4 vCPUs (AMD EPYC)."]}